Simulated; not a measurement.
{"formula": "CuIn3", "space_group": "P2_1/m", "property": "Bader charges", "method": {"name": "r²SCAN, with Bader's analysis of the density", "program": "our DFT code", "known_error": "In our tests on over 100 crystals, our DFT code's and VASP's mean charges of an element differed by 0.01 e in the median, and by about 0.3 e at most, in perchlorates, where our DFT code's match a calculation with all the electrons."}, "notes": ["Sites are numbered by element in the order of the structure's list, and are given only where an element's atoms differ by 0.05 e or more.", "A Bader charge is not an oxidation state: in a salt it's usually smaller, and in an alloy it also counts how the atoms share the space.", "Our own script averages the atoms' charges, and gives any maximum of the density on a bond between two like atoms of a non-metal or metalloid to those atoms.", "Electrons between the atoms, as in an electride, count as an atom's unless the density has a maximum there."], "caution": "The crystal's structure or ground state is in some doubt; see the notes after the results.", "structure": {"cell": {"a": 4.27, "b": 7.928, "c": 5.495, "beta": 111.97}, "sites": [["Cu", "2e", 0.2168, 0.25, 0.4407], ["In", "2e", 0.9485, 0.25, 0.8891], ["In", "4f", 0.3558, 0.5483, 0.7109]], "relaxed_in": "r²SCAN", "starting_structure": "a calculated one from the Alexandria database"}, "values": {"mean_charges_e": {"Cu": -0.4, "In": 0.13}, "charges_of_unlike_sites_e": {"In1": 0.22, "In2": 0.09}, "mean_basin_volumes_Å3": {"Cu": 16.6, "In": 23.2}}, "ground_state": {"method": "r²SCAN", "program": "our DFT code", "energy_above_hull_meV_per_atom": 75, "magnetic_order": "none"}, "notes_on_the_results": {"notes": ["The remaining notes are on the crystal's structure and ground state.", "Learned potentials relaxed some other structures of this formula and put them higher, and DFT didn't calculate them, so one may still be lower."]}, "run_times": {"this_property": ["Our DFT code, r²SCAN single point with Bader charges (8 atoms, 504 k-points): 17 s on 16 vCPUs (AMD EPYC)."]}}